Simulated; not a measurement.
{"formula": "Ba3MgMo2O9", "space_group": "C2", "property": "dielectric response", "method": {"name": "r²SCAN+U (U = 2.7 eV on Mo) finite displacements for the vibrations and the Born charges, by forces and Berry phases, and HSE06 perturbation theory for the electronic permittivity, at 0 K, in its magnetic order", "program": "dft", "known_error": "In our tests of this method on magnetic insulators in which HSE06 gave a value, most of them with a U, the electronic permittivity was typically 5% from the measured one (12 crystals, whose mean errors reached 10%), and the static one typically 7% (15, many measured at room temperature, whose mean errors reached 21%), but no tested crystal had a moment on a 4d or 5d metal."}, "notes": ["Perturbation theory here doesn't take r²SCAN with spin, so the electronic permittivity is HSE06's, on the same structure.", "The indices and the reflectance, at normal incidence, hold well below the gap and above the vibrations, and the polarisability is by Clausius and Mossotti's relation. A single permittivity is a mean over directions, and the single index and the reflectance follow from the mean electronic permittivity. The principal indices are listed lowest first, and the birefringence is their spread.", "Tensors have x along a and y in the plane of a and b, and a Born tensor is that of the atom at its site's listed position, with a row for each direction of the field. An element's sites are numbered in the structure's order.", "The listed frequencies are harmonic, at Γ and transverse, with each degenerate set given once. Stability away from Γ wasn't calculated.", "The static permittivity is for a cell that keeps its shape, so it leaves out any part from a piezoelectric strain.", "The remaining notes are on the crystal's structure and ground state.", "The gap in r²SCAN+U may be too narrow, but a U on Mo or W can also open a gap in a crystal that is really a metal.", "r²SCAN+U can choose the wrong magnetic order, or give one to a crystal that really has none.", "A U can give moments to a compound with one d electron that really has none, as it does the metal SrVO₃, and VO₂, whose ions really pair.", "With a U, an order of the d orbitals can distort a crystal far more than it really does."], "caution": "Some of these results are doubtful; see the notes after them.", "values": {"static_permittivity": 24.4, "electronic_permittivity": 5.19, "ionic_permittivity": 19.2, "refractive_index": 2.28, "principal_refractive_indices": [2.251, 2.275, 2.307], "birefringence": 0.055, "reflectance_below_the_gap": 0.152, "electronic_polarisability_Å3_per_formula_unit": 28.1, "static_permittivity_tensor": [[24.6, 0, -0.2], [0, 25.6, 0], [-0.2, 0, 23.0]], "electronic_permittivity_tensor": [[5.3, 0, -0.07], [0, 5.18, 0], [-0.07, 0, 5.09]], "born_charges_e": [{"site": "Ba1", "mean": 2.72, "tensor": [[3.08, 0, -0.06], [0, 3.22, 0], [0.06, 0, 1.85]]}, {"site": "Ba2", "mean": 2.83, "tensor": [[2.57, 0.08, 0.11], [0.08, 2.63, -0.14], [0.06, 0.07, 3.29]]}, {"site": "Mg", "mean": 3.07, "tensor": [[2.93, 0, 0.1], [0, 2.99, 0], [-0.01, 0, 3.3]]}, {"site": "Mo", "mean": 6.13, "tensor": [[6.2, -0.52, 0.04], [-0.54, 6.32, -0.98], [-0.05, -0.77, 5.87]]}, {"site": "O1", "mean": -2.71, "tensor": [[-4.2, 0, 1.88], [0, -1.62, 0], [1.08, 0, -2.3]]}, {"site": "O2", "mean": -2.56, "tensor": [[-2.16, -0.56, -0.53], [-0.48, -2.89, -0.7], [-0.53, -0.84, -2.64]]}, {"site": "O3", "mean": -2.69, "tensor": [[-2.31, 0.56, -0.39], [0.6, -3.08, 0.87], [-0.45, 0.92, -2.66]]}, {"site": "O4", "mean": -2.59, "tensor": [[-3.0, -0.11, 0.67], [0.03, -2.01, -0.19], [1.02, -0.1, -2.76]]}, {"site": "O5", "mean": -2.66, "tensor": [[-2.2, 0.89, -0.84], [0.89, -3.26, 1.45], [-0.6, 1.02, -2.51]]}], "infrared_active_frequencies_cm-1": [104, 104, 105, 105, 112, 113, 142, 142, 151, 171, 171, 176, 186, 186, 192, 229, 267, 267, 272, 284, 290, 303, 309, 310, 321, 322, 329, 359, 362, 376, 385, 410, 415, 498, 531, 547, 564, 586, 604, 630, 746, 777], "permittivity_that_each_adds": [0.15, 0.04, 0.12, 0.04, 0.01, 0.0, 2.31, 2.25, 1.83, 0.14, 0.01, 0.11, 0.07, 0.02, 0.38, 1.36, 0.8, 0.47, 2.03, 1.07, 0.05, 0.55, 1.24, 1.48, 0.86, 0.01, 0.28, 0.05, 0.01, 0.01, 0.04, 0.02, 0.01, 0.3, 0.1, 0.19, 0.28, 0.07, 0.21, 0.22, 0.02, 0.0], "other_optical_frequencies_cm-1": [], "highest_polar_longitudinal_frequency_cm-1": 777}, "structure": {"cell": {"a": 10.031, "b": 5.716, "c": 7.052, "beta": 90.93}, "sites": [["Ba", "2a", 0, 0, 0], ["Ba", "4c", 0.1665, 0.4946, 0.3361], ["Mg", "2b", 0, 0.9993, 0.5], ["Mo", "4c", 0.1658, 0.4945, 0.8248], ["O", "2a", 0, 0.4987, 0], ["O", "4c", 0.0862, 0.2519, 0.6735], ["O", "4c", 0.0877, 0.736, 0.681], ["O", "4c", 0.1726, 0.9913, 0.3285], ["O", "4c", 0.247, 0.2735, 0.0012]], "relaxed_in": "r²SCAN+U (U = 2.7 eV on Mo)", "starting_structure": "a calculated one from the Alexandria database"}, "ground_state": {"method": "r²SCAN+U", "program": "dft", "energy_above_hull_meV_per_atom": 12, "magnetic_order": "antiferromagnetic"}, "notes_on_the_results": {"notes": ["Of the 19.2 that the ions add to the mean permittivity, 2.31 comes from the vibration at 142 cm⁻¹ (kinetic energy 48% Ba, 26% O and 24% Mo), 2.25 from that at 142 cm⁻¹ (48% Ba, 26% O and 25% Mo) and 2.03 from that at 272 cm⁻¹ (45% O, 42% Mg and 13% Mo). The lowest vibration that adds 0.1 or more is at 104 cm⁻¹ (95% Ba), and adds 0.15. The polar vibrations' mean frequency, weighted by what each adds and taken over inverse squares, is 197 cm⁻¹.", "The lowest optical vibration's kinetic energy is 95% Ba, and the highest one's 94% O.", "Where the gap without exact exchange is narrow or closed, as it is here, HSE06's electronic permittivity can be far off.", "For comparison, the crystal was relaxed again and calculated wholly in PBEsol, with a U of 4.38 eV on Mo. Its volume there is 2.0% smaller. Its gap on the k-mesh is then 0.74 eV. That gives a mean electronic permittivity of 6.15 and a static one of 26.3, with the lowest vibration at 100 cm⁻¹. That relaxation, and any run in PBEsol with phonons or Berry phases, count in this record's times, but not in its values.", "The remaining notes are on the crystal's structure and ground state.", "The crystal's relaxation began in space group P-3m1 with 15 atoms in the primitive cell, and didn't keep that symmetry."]}, "run_times": {"this_property": ["r²SCAN+U finite-difference Γ-point phonons with their ground state (30 atoms, 60 k-points, spin-polarised): 42 min on 16 vCPUs (Intel Xeon).", "r²SCAN+U single point with Berry-phase polarisation, 46 runs (30 atoms, 168 k-points, spin-polarised): 88 s to 6.6 min each on 16 vCPUs (Intel Xeon), summing to 2.6 h.", "HSE06 single point (30 atoms, 18 k-points, spin-polarised): 8.7 min on 16 vCPUs (Intel Xeon).", "HSE06 DFPT permittivity and Born charges with their ground state (30 atoms, 18 k-points, further k-points of its own for the field's response, spin-polarised): 16 min on 32 vCPUs (Intel Xeon).", "PBEsol+U single point, 2 runs (30 atoms, 24 k-points, spin-polarised): 26 to 28 s each on 4 vCPUs (AMD EPYC).", "PBEsol+U single point (30 atoms, 128 k-points, spin-polarised): 42 s on 16 vCPUs (AMD EPYC).", "PBEsol+U search for the lowest filling of the orbitals (30 atoms, 8 k-points, spin-polarised, light settings): 2.2 min on 4 vCPUs (AMD EPYC).", "PBEsol+U relaxation, 2 runs (30 atoms, spin-polarised): 34 s (96 k-points, 2 steps) and 44 s (48 k-points, 10 steps) on 16 vCPUs (AMD EPYC).", "PBEsol+U single point with band energies, 3 runs (30 atoms, 96 k-points, spin-polarised): from 38 s (bands at 30 k-points) to 71 s (bands at 118 k-points) on 16 vCPUs (AMD EPYC), summing to 2.5 min.", "PBEsol+U DFPT Γ-point phonons, permittivity and Born charges with their ground state (30 atoms, 96 k-points, further k-points of its own for the field's response, spin-polarised): 18 min on 16 vCPUs (Intel Xeon).", "Together these used 70 vCPU-hours."]}}